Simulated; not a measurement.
{"formula": "FeIr3", "space_group": "Pm-3m", "property": "phonon-limited electrical resistivity", "method": {"name": "Harmonic phonons and their coupling to each spin's electrons by linear response in PBEsol, without spin–orbit coupling, and then the Boltzmann equation with the spins held in the ground state's order, whose result our own script scales to the converged plasma energies", "program": "our DFT code", "known_error": "It leaves out magnons and disorder of the spins, and in our tests it gave 0.24 to 0.79 times the measured resistivities of seven magnets that are ordered at 300 K, and Fe's current a polarisation of 21%, against 77% measured in a film (arXiv:2412.20531)."}, "notes": ["The mesh of phonons stands for a supercell 11 Å wide.", "The resistivity that is given without an axis is the inverse of the conductivity's mean over directions, any mean free path is a mean too, and each plasma energy a root mean square.", "Magnons and disorder of the spins are left out. They add to the resistivity and mix the two spins' currents, the more so the nearer the ordering temperature is, which isn't calculated here. Spin–orbit coupling, which mixes the spins, is left out too, and may matter with Ir.", "A magnet's phonons are interpolated plainly, with no correction from the mesh for the Fermi surface, which can put λ a fifth or more off.", "These numbers are for spins that are held in order, which can itself make directions differ. If the real crystal orders only below 300 K, or not at all, then at 300 K its current isn't polarised, and any disordered moments may scatter more than the phonons do.", "It's in PBEsol since our DFT code's linear response in r²SCAN doesn't take magnets.", "The remaining notes are on the crystal's structure and ground state.", "A real form can lie above another if it is made at high pressure or temperature. DFT can also misrank two forms, as r²SCAN puts rutile above anatase, and hcp Co above bcc.", "r²SCAN puts the magnetic metals Cr, Fe and Co too low in energy beside many of their compounds, so one that has been made can seem unstable, most of all where that element is among its competing phases.", "r²SCAN can give a metal moments that are too large, or that the real one lacks, and can choose the wrong order."], "caution": "The crystal's structure or ground state is in some doubt; see the notes after the results.", "structure": {"cell": {"a": 3.806}, "sites": [["Fe", "1a", 0, 0, 0], ["Ir", "3c", 0, 0.5, 0.5]], "relaxed_in": "r²SCAN", "starting_structure": "a calculated one from the Materials Project"}, "values": {"resistivity_300K_microohm_cm": 20, "resistivity_by_axis_300K_microohm_cm": {"a": 18, "c": 26}, "current_weighted_mean_free_path_300K_nm": 3.8, "size_of_the_currents_spin_polarisation_percent": 0, "carriers_by_spin": {"each": {"plasma_energy_eV": 4.1, "states_at_fermi_level_per_eV_per_atom": 0.56, "electron_phonon_coupling_lambda": 0.6, "transport_electron_phonon_coupling": 0.62}}}, "ground_state": {"method": "r²SCAN", "program": "our DFT code", "energy_above_hull_meV_per_atom": 31, "magnetic_order": "antiferromagnetic"}, "repeats": [{"of": "the Boltzmann equation for a magnet", "report": ["Resistivity of a magnet: ABINIT couldn't repeat it. On the meshes that this cell needs, the calculation could outlast the 20 hours that a run is given here."]}], "notes_on_the_results": {"notes": ["The values aren't for the structure given, but for the one to which it relaxes again in PBEsol, where its volume is 3.1% smaller. The moments within its atoms' spheres are 29% smaller than the ground state's.", "The two spins conduct alike along every direction, so the current isn't polarised.", "Any mean free path isn't scaled to the converged plasma energies, and its convergence wasn't checked. With an eighth of the points on the mesh for the Fermi surface, the resistivity differs by up to 3%. For any spin that carries much of the current, the full mesh's density of states is within 3% of the converged one. The phonons' own mesh wasn't refined. The phonons were calculated directly at only some of the wavevectors that would double the magnetic cell, so an instability there could be missed. They are only interpolated at q = (0.5, 0, 0), q = (0.5, 0, 0.25), q = (0.5, 0.5, 0) and q = (0.5, 0.5, 0.25) in the reciprocal axes of the cell that is given.", "The remaining notes are on the crystal's structure and ground state.", "Another structure of this formula, one from the Materials Project in space group I4/mmm, lies 16 meV per atom below the crystal.", "In its magnetic order, a distortion strains the crystal by up to 0.6%, which is averaged out in the structure that is given."]}, "run_times": {"this_property": ["Our DFT code, PBEsol single point, 2 runs (8 atoms, spin-polarised): 6 s (72 k-points) and 13 s (800 k-points) on 4 vCPUs (AMD EPYC).", "Our DFT code, PBEsol relaxation (8 atoms, 384 k-points, spin-polarised, 5 steps): 17 s on 4 vCPUs (AMD EPYC).", "Our DFT code, PBEsol DFPT electron–phonon coupling with its ground state and Boltzmann resistivity (8 atoms, 486 k-points, 18-point q-mesh, 9,216-point fine k- and q-mesh, spin-polarised): 41 min on 60 vCPUs (Intel Xeon).", "Together these used 41 vCPU-hours."]}}